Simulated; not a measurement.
{"formula": "PdSbSe3", "space_group": "P2_1/m", "property": "Bader charges", "method": {"name": "r²SCAN+rVV10, with Bader's analysis of the density", "program": "our DFT code", "known_error": "In our tests on over 100 crystals, our DFT code's and VASP's mean charges of an element differed by 0.01 e in the median, and by about 0.3 e at most, in perchlorates, where our DFT code's match a calculation with all the electrons."}, "notes": ["Sites are numbered by element in the order of the structure's list, and are given only where an element's atoms differ by 0.05 e or more.", "A Bader charge is not an oxidation state: in a salt it's usually smaller, and in an alloy it also counts how the atoms share the space.", "Our own script averages the atoms' charges, and gives any maximum of the density on a bond between two like atoms of a non-metal or metalloid to those atoms.", "Electrons between the atoms, as in an electride, count as an atom's unless the density has a maximum there.", "The values leave out spin–orbit coupling."], "structure": {"cell": {"a": 6.611, "b": 3.839, "c": 9.12, "beta": 90.69}, "sites": [["Pd", "2e", 0.0805, 0.25, 0.3173], ["Sb", "2e", 0.4133, 0.25, 0.6927], ["Se", "2e", 0.0754, 0.25, 0.837], ["Se", "2e", 0.3917, 0.25, 0.1526], ["Se", "2e", 0.7941, 0.25, 0.5074]], "relaxed_in": "r²SCAN+rVV10", "starting_structure": "a calculated one from the Alexandria database"}, "values": {"mean_charges_e": {"Pd": 0.26, "Sb": 0.95, "Se": -0.4}, "charges_of_unlike_sites_e": {"Se1": -0.36, "Se2": -0.45, "Se3": -0.39}, "mean_basin_volumes_Å3": {"Pd": 16.5, "Sb": 21.4, "Se": 25.9}}, "ground_state": {"method": "r²SCAN+rVV10", "program": "our DFT code", "energy_above_hull_meV_per_atom": 71, "magnetic_order": "none"}, "run_times": {"this_property": ["Our DFT code, r²SCAN+rVV10 single point with Bader charges (10 atoms, 400 k-points): 21 s on 16 vCPUs (Intel Xeon)."]}}